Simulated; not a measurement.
{"formula": "C13H10Cl5NO", "space_group": "P-1", "property": "electric field gradients and quadrupole couplings", "method": {"name": "r²SCAN+rVV10", "program": "dft", "known_error": "In our tests on 74 crystals, 83 quadrupole couplings of various elements lay typically 10% from the measured ones, and within 25% four times in five, though small ones can be far off."}, "notes": ["The gradients are for atoms at rest. Vzz is the tensor's principal value of largest size. A coupling is the size of eQVzz/h, for the isotope's tabulated quadrupole moment Q (Stone, IAEA, INDC(NDS)-0833, 2021). A site's number counts its element's sites in the structure's order.", "Our tests had no ²H, and no ¹⁴N in a molecule. Where water or a CH₃, NH₃ or NH₄ group turns, a measured coupling is an average, and can be far smaller.", "The remaining notes are on the crystal's structure and ground state.", "In a crystal of molecules, the gap in r²SCAN+rVV10 was typically 35 to 45% narrower than by G₀W₀ in our tests."], "caution": "Some of these results are doubtful; see the notes after them.", "values": {"sites": {"C1": {"Vzz_1e21_V_per_m2": 3.76, "asymmetry": 0.18}, "C2": {"Vzz_1e21_V_per_m2": 2.72, "asymmetry": 0.72}, "C3": {"Vzz_1e21_V_per_m2": 0.83, "asymmetry": 0.35}, "C4": {"Vzz_1e21_V_per_m2": 2.77, "asymmetry": 0.29}, "C5": {"Vzz_1e21_V_per_m2": 2.85, "asymmetry": 0.07}, "C6": {"Vzz_1e21_V_per_m2": 2.41, "asymmetry": 0.88}, "C7": {"Vzz_1e21_V_per_m2": 2.99, "asymmetry": 0.3}, "C8": {"Vzz_1e21_V_per_m2": 3.15, "asymmetry": 0.3}, "C9": {"Vzz_1e21_V_per_m2": 2.79, "asymmetry": 0.72}, "C10": {"Vzz_1e21_V_per_m2": -2.23, "asymmetry": 0.13}, "C11": {"Vzz_1e21_V_per_m2": 2.48, "asymmetry": 0.83}, "C12": {"Vzz_1e21_V_per_m2": 3.15, "asymmetry": 0.34}, "C13": {"Vzz_1e21_V_per_m2": 0.67, "asymmetry": 0.5}, "H1": {"Vzz_1e21_V_per_m2": 2.8, "asymmetry": 0.05, "isotope": "2H", "quadrupole_coupling_size_MHz": 0.194, "highest_NQR_line_MHz": 0.148}, "H2": {"Vzz_1e21_V_per_m2": 2.78, "asymmetry": 0.09, "isotope": "2H", "quadrupole_coupling_size_MHz": 0.192, "highest_NQR_line_MHz": 0.148}, "H3": {"Vzz_1e21_V_per_m2": 2.77, "asymmetry": 0.04, "isotope": "2H", "quadrupole_coupling_size_MHz": 0.192, "highest_NQR_line_MHz": 0.145}, "H4": {"Vzz_1e21_V_per_m2": 2.72, "asymmetry": 0.02, "isotope": "2H", "quadrupole_coupling_size_MHz": 0.188, "highest_NQR_line_MHz": 0.142}, "H5": {"Vzz_1e21_V_per_m2": 2.83, "asymmetry": 0.05, "isotope": "2H", "quadrupole_coupling_size_MHz": 0.196, "highest_NQR_line_MHz": 0.149}, "H6": {"Vzz_1e21_V_per_m2": 1.85, "asymmetry": 0.18, "isotope": "2H", "quadrupole_coupling_size_MHz": 0.128, "highest_NQR_line_MHz": 0.101}, "H7": {"Vzz_1e21_V_per_m2": 2.77, "asymmetry": 0.02, "isotope": "2H", "quadrupole_coupling_size_MHz": 0.191, "highest_NQR_line_MHz": 0.144}, "H8": {"Vzz_1e21_V_per_m2": 2.77, "asymmetry": 0.04, "isotope": "2H", "quadrupole_coupling_size_MHz": 0.192, "highest_NQR_line_MHz": 0.146}, "H9": {"Vzz_1e21_V_per_m2": 2.89, "asymmetry": 0.08, "isotope": "2H", "quadrupole_coupling_size_MHz": 0.2, "highest_NQR_line_MHz": 0.154}, "H10": {"Vzz_1e21_V_per_m2": 2.78, "asymmetry": 0.02, "isotope": "2H", "quadrupole_coupling_size_MHz": 0.192, "highest_NQR_line_MHz": 0.145}, "O": {"Vzz_1e21_V_per_m2": 15.4, "asymmetry": 0.45, "isotope": "17O", "quadrupole_coupling_size_MHz": 9.55, "highest_NQR_line_MHz": 2.76}, "N": {"Vzz_1e21_V_per_m2": -7.68, "asymmetry": 0.21, "isotope": "14N", "quadrupole_coupling_size_MHz": 3.79, "highest_NQR_line_MHz": 3.04}, "Cl1": {"Vzz_1e21_V_per_m2": 37.8, "asymmetry": 0.2, "Vzz_axis": "towards a neighbouring C", "isotope": "35Cl", "quadrupole_coupling_size_MHz": 74.8, "highest_NQR_line_MHz": 37.6}, "Cl2": {"Vzz_1e21_V_per_m2": 37.4, "asymmetry": 0.15, "Vzz_axis": "towards a neighbouring C", "isotope": "35Cl", "quadrupole_coupling_size_MHz": 73.9, "highest_NQR_line_MHz": 37.1}, "Cl3": {"Vzz_1e21_V_per_m2": 36.9, "asymmetry": 0.16, "Vzz_axis": "towards a neighbouring C", "isotope": "35Cl", "quadrupole_coupling_size_MHz": 72.9, "highest_NQR_line_MHz": 36.6}, "Cl4": {"Vzz_1e21_V_per_m2": 37.9, "asymmetry": 0.18, "Vzz_axis": "towards a neighbouring C", "isotope": "35Cl", "quadrupole_coupling_size_MHz": 74.8, "highest_NQR_line_MHz": 37.6}, "Cl5": {"Vzz_1e21_V_per_m2": 37.1, "asymmetry": 0.16, "Vzz_axis": "towards a neighbouring C", "isotope": "35Cl", "quadrupole_coupling_size_MHz": 73.3, "highest_NQR_line_MHz": 36.8}}}, "structure": {"cell": {"a": 7.001, "b": 8.354, "c": 12.767, "alpha": 94.16, "beta": 102.3, "gamma": 100.81}, "sites": [["C", "2i", 0.0078, 0.3075, 0.4394], ["C", "2i", 0.0356, 0.1805, 0.6028], ["C", "2i", 0.0952, 0.409, 0.3631], ["C", "2i", 0.1276, 0.276, 0.5356], ["C", "2i", 0.1956, 0.7619, 0.5828], ["C", "2i", 0.1961, 0.8524, 0.0125], ["C", "2i", 0.2332, 0.9848, 0.954], ["C", "2i", 0.229, 0.8781, 0.1248], ["C", "2i", 0.2722, 0.858, 0.5114], ["C", "2i", 0.296, 0.0363, 0.1814], ["C", "2i", 0.3058, 0.1429, 0.0085], ["C", "2i", 0.338, 0.1674, 0.1207], ["C", "2i", 0.348, 0.343, 0.5659], ["H", "2i", -0.0214, 0.4327, 0.2982], ["H", "2i", 0.1239, 0.158, 0.679], ["H", "2i", 0.1875, 0.526, 0.4047], ["H", "2i", 0.1921, 0.3448, 0.3268], ["H", "2i", 0.2957, 0.7419, 0.6557], ["H", "2i", 0.2558, 0.9822, 0.3282], ["H", "2i", 0.3814, 0.4771, 0.581], ["H", "2i", 0.4194, 0.2953, 0.6382], ["H", "2i", 0.4303, 0.9121, 0.5296], ["H", "2i", 0.4172, 0.3113, 0.5002], ["O", "2i", 0.3275, 0.0683, 0.2877], ["N", "2i", 0.1598, 0.8865, 0.419], ["Cl", "2i", 0.11, 0.6584, 0.9465], ["Cl", "2i", 0.1931, 0.9516, 0.8161], ["Cl", "2i", 0.1936, 0.7134, 0.1967], ["Cl", "2i", 0.3537, 0.3061, 0.9375], ["Cl", "2i", 0.4337, 0.3611, 0.1883]], "relaxed_in": "r²SCAN+rVV10", "starting_structure": "a measured one from the Crystallography Open Database"}, "ground_state": {"method": "r²SCAN+rVV10", "program": "dft", "energy_above_hull_meV_per_atom": 269, "magnetic_order": "none"}, "notes_on_the_results": {"notes": ["By Löwdin's projections, Cl1's p orbital along the axis of Vzz holds 1.24 electrons, and the two across it 1.93 each on average; Cl2's p orbital along the axis of Vzz holds 1.24 electrons, and the two across it 1.93 each on average; Cl4's p orbital along the axis of Vzz holds 1.24 electrons, and the two across it 1.93 each on average. These counts move charge from anions to cations, so they compare only between sites with like neighbours, and to about 0.03 electron. In our tests such counts followed large changes of a gradient, but not always those of about 10%.", "Where the asymmetry is near 1, Vzz's sign and axis say little."]}, "run_times": {"this_property": ["r²SCAN+rVV10 single point with electric field gradients (60 atoms, 72 k-points): 33 s on 16 vCPUs (Intel Xeon).", "r²SCAN+rVV10 single point (60 atoms, 72 k-points): 34 s on 16 vCPUs (AMD EPYC).", "Together these used 18 vCPU-minutes."]}}